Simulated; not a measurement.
{"formula": "Ba2Pd6SbP", "space_group": "R-3m", "property": "Bader charges", "method": {"name": "r²SCAN, with Bader's analysis of the density", "program": "our DFT code", "known_error": "In our tests on over 100 crystals, our DFT code's and VASP's mean charges of an element differed by 0.01 e in the median, and by about 0.3 e at most, in perchlorates, where our DFT code's match a calculation with all the electrons."}, "notes": ["A Bader charge is not an oxidation state: in a salt it's usually smaller, and in an alloy it also counts how the atoms share the space.", "Our own script averages the atoms' charges, and gives any maximum of the density on a bond between two like atoms of a non-metal or metalloid to those atoms.", "Electrons between the atoms, as in an electride, count as an atom's unless the density has a maximum there.", "The values leave out spin–orbit coupling."], "values": {"mean_charges_e": {"Ba": 1.35, "Pd": -0.42, "Sb": -0.01, "P": -0.13}, "mean_basin_volumes_Å3": {"Ba": 26.8, "Pd": 21.5, "Sb": 24.4, "P": 14.9}}, "structure": {"cell": {"a": 6.547, "c": 17.937}, "sites": [["Ba", "6c", 0, 0, 0.2804], ["Pd", "18h", 0.1455, 0.8545, 0.1148], ["Sb", "3a", 0, 0, 0], ["P", "3b", 0, 0, 0.5]], "relaxed_in": "r²SCAN", "starting_structure": "a calculated one from the Alexandria database"}, "ground_state": {"method": "r²SCAN", "program": "our DFT code", "energy_above_hull_meV_per_atom": 18, "magnetic_order": "none"}, "run_times": {"this_property": ["Our DFT code, r²SCAN single point with Bader charges (10 atoms, 432 k-points): 26 s on 4 vCPUs (AMD EPYC)."]}}